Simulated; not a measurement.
{"series": "P in place of As at the dislocations of AlAs", "what_changes": "the dislocation", "about": "These values are gathered from the members' own records, and the series may have further members that aren't given here. A pair of members is compared in the methods that have both. The methods disagree on it if two put it in opposite orders, each by more than any stated margin, and it's otherwise too close to tell if one is within that margin. Signs are counted likewise. A percentage is null where the mean size is within the margin. Agreement between methods doesn't show that they're right.", "quantities": [{"quantity": "the binding energy at the best place found, with the Fermi level at mid-gap unless a note says otherwise, in eV (positive for attraction)", "methods_and_checks": ["Plane-wave PAW DFT, on periodic arrays of dislocations 1 to 4 nm apart. r²SCAN relaxed the structures, and the other methods are single points. This kind of calculation missed its small check against measurements. In Si, r²SCAN binds neutral O 44% and neutral B 90% more strongly than measured, and neutral Au 53% more weakly, though measurements average over sites. A weaker check of sites, mostly against images of nitride alloys, passed with 9 of 10: in eight cases in GaN, AlN and diamond (four from one experiment) r²SCAN puts the solute on the observed side of the core, as its size alone would, and in GaN it picks the dislocation that gathers more Al, but not the one that gathers more Mg. Binding energies in other hosts, and the charge levels, are unchecked."], "members": [{"member": "90° Shockley partial (Al core; double period)", "r²SCAN": 0.1, "HSE06": 0.1, "dielectric-dependent r²SCAN hybrid": 0.1}, {"member": "90° Shockley partial (As core; double period)", "r²SCAN": 0.15, "HSE06": 0.15, "dielectric-dependent r²SCAN hybrid": 0.15}, {"member": "30° Shockley partial (Al core)", "r²SCAN": 0.09, "HSE06": 0.09, "dielectric-dependent r²SCAN hybrid": 0.09}, {"member": "30° Shockley partial (As core)", "r²SCAN": 0.1, "HSE06": 0.11, "dielectric-dependent r²SCAN hybrid": 0.11}, {"member": "perfect 60° dislocation (Al core)", "r²SCAN": 0.12, "HSE06": 0.12, "dielectric-dependent r²SCAN hybrid": 0.13}, {"member": "perfect 60° dislocation (As core)", "r²SCAN": 0.19, "HSE06": 0.19, "dielectric-dependent r²SCAN hybrid": 0.19}], "agreement": {"margin": 0.03, "all methods": {"on_each_member's_sign": {"agree": 6, "disagree": 0}, "on_each_pair's_order": {"agree": 8, "disagree": 0, "too_close_to_tell": 7}}, "HSE06 against r²SCAN": {"on_each_member's_sign": {"agree": 6, "disagree": 0}, "on_each_pair's_order": {"agree": 8, "disagree": 0, "too_close_to_tell": 7}, "mean_difference": 0.00167, "mean_absolute_difference_as_percent_of_the_mean_size": 1.3, "mean_absolute_difference_in_changes_between_members_as_percent_of_their_mean_size": 7.5}, "dielectric-dependent r²SCAN hybrid against r²SCAN": {"on_each_member's_sign": {"agree": 6, "disagree": 0}, "on_each_pair's_order": {"agree": 8, "disagree": 0, "too_close_to_tell": 7}, "mean_difference": 0.00333, "mean_absolute_difference_as_percent_of_the_mean_size": 2.7, "mean_absolute_difference_in_changes_between_members_as_percent_of_their_mean_size": 11.9}}}]}